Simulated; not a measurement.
{"formula": "ZnNb6Te8", "space_group": "P-3", "property": "Bader charges", "method": {"name": "r²SCAN, with Bader's analysis of the density", "program": "our DFT code", "known_error": "In our tests on over 100 crystals, our DFT code's and VASP's mean charges of an element differed by 0.01 e in the median, and by about 0.3 e at most, in perchlorates, where our DFT code's match a calculation with all the electrons."}, "notes": ["Sites are numbered by element in the order of the structure's list, and are given only where an element's atoms differ by 0.05 e or more.", "A Bader charge is not an oxidation state: in a salt it's usually smaller, and in an alloy it also counts how the atoms share the space.", "Our own script averages the atoms' charges, and gives any maximum of the density on a bond between two like atoms of a non-metal or metalloid to those atoms.", "Electrons between the atoms, as in an electride, count as an atom's unless the density has a maximum there.", "The values leave out spin–orbit coupling."], "values": {"mean_charges_e": {"Zn": 0.14, "Nb": 0.98, "Te": -0.75}, "charges_of_unlike_sites_e": {"Te1": -0.94, "Te2": -0.69}, "mean_basin_volumes_Å3": {"Zn": 28.1, "Nb": 16.1, "Te": 30.4}}, "structure": {"cell": {"a": 10.77, "c": 3.659}, "sites": [["Zn", "1a", 0, 0, 0], ["Nb", "6g", 0.1012, 0.4883, 0.25], ["Te", "2d", "1/3", "2/3", 0.7502], ["Te", "6g", 0.0639, 0.7278, 0.2499]], "relaxed_in": "r²SCAN", "starting_structure": "a calculated one from the Alexandria database"}, "ground_state": {"method": "r²SCAN", "program": "our DFT code", "energy_above_hull_meV_per_atom": 81, "magnetic_order": "none"}, "run_times": {"this_property": ["Our DFT code, r²SCAN single point with Bader charges (15 atoms, 350 k-points): 36 s on 16 vCPUs (Intel Xeon)."]}}